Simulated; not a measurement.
{"formula": "Y12Co5In", "space_group": "Immm", "property": "magnetic moments under pressure", "method": {"name": "r²SCAN, from cells of slightly less and more volume with the shape and atoms relaxed, at 0 K", "program": "dft", "known_error": "In our tests of r²SCAN on three strongly magnetic metals, the net moment's fall with pressure was within 12% of the measured one in two of them, but three times too small in YFe₂, and in 29 crystals whose d ln m/d ln V was 1 or more, another meta-GGA found no magnetic order in half, and typically differed by a factor of two in the rest."}, "notes": ["The remaining notes are on the crystal's structure and ground state.", "r²SCAN can give a metal moments that are too large, or that the real one lacks, and can choose the wrong order."], "values": {"log_moment_slope_with_log_volume": 2.06, "hydrostatic_bulk_modulus_GPa": 55.3}, "structure": {"cell": {"a": 9.538, "b": 9.46, "c": 9.941}, "sites": [["Y", "8l", 0, 0.3012, 0.316], ["Y", "8m", 0.1956, 0, 0.2144], ["Y", "8n", 0.1831, 0.2878, 0], ["Co", "2a", 0, 0, 0], ["Co", "4e", 0.3826, 0, 0], ["Co", "4j", 0.5, 0, 0.3916], ["In", "2c", 0.5, 0.5, 0]], "relaxed_in": "r²SCAN", "starting_structure": "a calculated one from the Alexandria database"}, "ground_state": {"method": "r²SCAN", "program": "dft", "energy_above_hull_meV_per_atom": 0, "magnetic_order": "antiferromagnetic"}, "notes_on_the_results": {"notes": ["With 2% less and more volume (steps of 0.02 in ln V), and the shape and atoms relaxed, in the same magnetic order, the pressure changes by +1.15 and −1.06 GPa, which is a bulk modulus of 55.3 GPa. Each 1% of volume changes a by 0.37%, b by 0.34% and c by 0.29%.", "The integral of the spin density's size, which is 0.62 μB per atom, changes by −4.33% when squeezed and by +3.90% when stretched, so d ln m/d ln V is 2.06."]}, "run_times": {"this_property": ["r²SCAN relaxation in a fixed cell, 8 runs (36 atoms, 96 k-points, spin-polarised): from 2.1 min (2 steps) to 9.4 min (4 steps) on 16 vCPUs, summing to 42 min."]}}